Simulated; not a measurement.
{"property": "capture of carriers at a defect's level", "host": "monoclinic HfO₂", "formula": "HfO2", "space_group": "P2_1/c", "defect": "Ti on a site of Hf next to an interstitial Li", "symbol": "Ti_Hf–Li_i", "level": "(+1/0)", "series": ["Capture at the levels of Ti_Hf–Li_i in monoclinic HfO₂", "Capture at the (+1/0) level of Ti_Hf in monoclinic HfO₂, alone and with a neighbouring defect", "Capture at the (+1/0) level of Li_i in monoclinic HfO₂, alone and with a neighbouring defect"], "method": "Every value is calculated by DFT, and not measured, in our plane-wave PAW DFT code. Each is under its method's name: the screened hybrid HSE06; DD-r²SCAN, which is r²SCAN with a share of 1/ε∞ = 0.22 of unscreened exact exchange; the middle-range hybrid HISS; or plain r²SCAN, whose gap is too narrow. The cell has 144 sites, on r²SCAN's lattice, with one mean-value k-point and smooth cutoffs centred on 510 eV (HSE06 and HISS) and 540 eV (DD-r²SCAN and r²SCAN). Each charge's start came from a search of many sites, shapes and spins in r²SCAN and HSE06, on an earlier build. HSE06 relaxed those starts. To find two states that a downhill path joins, one charge's structure is then given the other charge and relaxed. Each method relaxed both states at those spins, and followed each along the line through the minima, with closed shells kept unpolarised. Lower electronic states were searched for at both minima's structures, and not at the other points. The points take a looser SCF tolerance than the default, which moved a test's energy by under 0.2 meV. Where the carrier leaves its orbital on the defect, the difference of the two curves is extended as a straight line. Levels have Kumagai and Oba's correction (Phys. Rev. B 89, 195205), and count from that method's own band edges. The ions beyond the cell are added, as a second vibration that a point charge displaces, to the relaxation energies, Huang–Rhys factors, light, barriers and cross-sections. Cross-sections follow Alkauskas, Yan and Van de Walle (Phys. Rev. B 90, 075202), on each method's anharmonic curves. All take HSE06's electron–phonon coupling with the bands within 26 meV of the edge, uncorrected for the cell's charge, and a point charge's Sommerfeld factor at HSE06's harmonic mean mass. That analysis is by our own code. There is no spin–orbit coupling, dispersion term, vibrational entropy or narrowing of the gap by vibrations.", "lab_check": {"result": "This kind missed most of the marks that were set before it was compared with measurements. Only its levels passed. The figures are HSE06's, mostly for Si, Ge and GaN, and no gate oxide or silicon nitride was checked.", "levels": "Passed in HSE06 and DD-r²SCAN, and missed in the other two. 55 of 57 were found, and missed by 0.13 eV on average (10% of the gap), and by up to 0.67. DD-r²SCAN's missed by 0.13, HISS's by 0.18 and r²SCAN's by 0.28. Differences within a host missed by 0.14 eV, which is 90% of their mean size, though those over 0.2 eV had the right sign in 93% of pairs. The only three in oxides (Ga₂O₃ and ZnO) were all about 0.4 eV too shallow (34 to 71% of their depth). HSE06's gaps of GaN and AlN are 8% too narrow, and the other hybrids' 5 to 16% too wide. Oxides' gaps may be further off.", "relaxation_energies": "Missed. 20 were too large by 0.17 eV on average (53% of the measured mean), as an offset and not a factor, and the other hybrids' were larger still. In GaN about 0.07 eV of that comes from how the measured ones are defined. Changes within a host were good to 28%, and those over 0.1 eV had the right sign in 96% of pairs. Ten phonon energies were 37% too low, largely as they leave out the ions beyond the cell.", "light": "Missed. All 16 energies were too low, by 0.45 eV on average (17%; DD-r²SCAN's missed by 12% and HISS's by 11%) and by up to 1.3 in ZnO, though changes over 0.2 eV within a host all had the right sign. Ten widths in GaN were within 11% on average, but their order was unreliable.", "cross_sections": "Missed badly. 30 of 44 got a value. The 16 that release under three times their relaxation energy were off by a median factor of 10, and by up to 10⁵. The other 14 were off by a median factor of about 6,000, and by up to 10¹⁰ or more, nearly all too low, as were all 7 at attractive centres.", "barriers": "Missed. The cross-sections' own had a value for only 11, which missed by 0.02 eV on average, or as much as their size. Of the 16 classical barriers on the curves, 8 were under 0.1 eV, and the rest were 0.12 to 2.3 eV. So a high barrier or a small cross-section here doesn't show that the real capture is slow."}, "known_error": "A random sample, of 69 levels of 25 defects, was repeated in HSE06 in a cell about twice as large, at one k-point. In gaps over 2 eV the levels moved by 0.3% of the gap on average, the relaxation energies by 1.5% of their mean and the barriers by 5% of theirs. In narrower gaps those were 1.3%, 7% and 27%, the last mostly in a few cases. Cross-sections typically moved under twofold, but at worst by over 10⁵ (in Ge). By the later, fuller set of those repeats, about one in nine distances between the minima, and one in seven Huang–Rhys factors, moved by 10% or more. Searching 26 crossings in all coordinates changed their barriers by about 20% of their mean, and lowered 5 by over 0.1 eV. In a small cell, VASP's HSE06 repeated 172 sums of the two relaxation energies to 0.3% of their mean in the wider gaps, and to 0.5% in the narrower. In one more it ended in another electronic state, and was 55% higher. A barrier that rests on an extended curve is rough. Searching 61 defects again, with three times the random moves, found a lower state at 7 of their 183 stable charges (4%).", "definitions": "Q is the mass-weighted distance along the straight line from the higher charge's minimum (x = 0) to the lower's (x = 1). A charge's relaxation energy is its energy at the other's structure above its own minimum. Its phonon energy is from the cell's curvature along Q about that minimum, and its Huang–Rhys factor counts the phonons in its relaxation. A barrier on the curves is the least classical energy at which the two states meet, with the carrier at its band's edge. Tunnelling or a crossing off the line can make a real activation energy far lower, and a repulsive centre's field adds to it. Marcus's is (released − λ)²/4λ, for the mean relaxation energy λ, where the two are within twofold. A capture is inverted if it releases more than the final charge's relaxation energy. Light's energies are vertical ones, between the level and that band's edge. They're given where they lie in the gap and both charges keep the carrier on the defect, and don't show that it glows. A width is at half height, for a Gaussian. It takes one vibration along the line for all those in the cell, and so is narrower than they would give wherever soft and stiff ones both take part. A cross-section is for direct capture by many phonons alone, into one final structure, and is the coefficient over √(3kT/m), with the density-of-states mass. It leaves out capture through excited or hydrogen-like states, other vibrations, Auger capture and light, so a real one can be far larger. The carrier is taken to be in its band, though many oxides trap holes by themselves. A host's atom between the sites, with an empty site beside it, has sometimes just swung aside by about 1 Å, with its bonds whole. A small v is a vacancy.", "notes_with_values_in_HSE06_unless_they_name_another_method": ["In this host HSE06 traps a hole with no defect, about 0.11 eV from its band's edge. So a defect binds one only by as much as its level is deeper than that."], "band_gap_eV": {"HSE06": 5.72, "DD-r²SCAN": 6.58, "HISS": 6.58, "r²SCAN": 4.59}, "level_above_valence_band_eV": {"HSE06": 3.36, "DD-r²SCAN": 3.67, "HISS": 3.54, "r²SCAN": 2.92}, "distance_between_the_minima_u½Å": {"HSE06": 2.31, "DD-r²SCAN": 2.33, "HISS": 2.43, "r²SCAN": 1.68}, "longest_move_of_an_atom_Å": {"HSE06": 0.15, "DD-r²SCAN": 0.15, "HISS": 0.16, "r²SCAN": 0.11}, "part_of_each_relaxation_energy_from_ions_beyond_the_cell_eV": 0.28, "states": [{"charge": 1, "net_spin_μB": 0, "structure_in_HSE06": "One Ti lies 0.30 Å from a 7-fold site of Hf, with 7 O at 1.86 to 2.61 Å and 1 Li at 2.39 Å. One Li lies between the sites, with 5 O at 1.83 to 2.19 Å, 1 Ti at 2.39 Å and 2 Hf at 2.66 to 2.82 Å. Those two atoms are 2.39 Å apart.", "relaxation_energy_eV": {"HSE06": 1.01, "DD-r²SCAN": 1.05, "HISS": 1.12, "r²SCAN": 0.89}, "phonon_energy_meV": {"HSE06": 36, "DD-r²SCAN": 37, "HISS": 37, "r²SCAN": 44}, "Huang_Rhys_factor": {"HSE06": 24.0, "DD-r²SCAN": 24.0, "HISS": 26.0, "r²SCAN": 17.0}}, {"charge": 0, "net_spin_μB": 1, "structure_in_HSE06": "One Ti lies on a 7-fold site of Hf, with 7 O at 2.02 to 2.41 Å and 1 Li at 2.31 Å. One Li lies between the sites, with 5 O at 1.86 to 2.10 Å, 1 Ti at 2.31 Å and 1 Hf at 2.66 Å. Those two atoms are 2.31 Å apart.", "relaxation_energy_eV": {"HSE06": 1.12, "DD-r²SCAN": 1.17, "HISS": 1.25, "r²SCAN": 0.91}, "phonon_energy_meV": {"HSE06": 35, "DD-r²SCAN": 36, "HISS": 36, "r²SCAN": 43}, "Huang_Rhys_factor": {"HSE06": 27.0, "DD-r²SCAN": 28.0, "HISS": 31.0, "r²SCAN": 18.0}}], "electron_capture": {"reaction": "Ti_Hf–Li_i(+1) + e⁻ → Ti_Hf–Li_i(0)", "centre": "attractive", "energy_released_eV": {"HSE06": 2.36, "DD-r²SCAN": 2.91, "HISS": 3.04, "r²SCAN": 1.67}, "barrier_rests_on_an_extended_curve_in": "HSE06, DD-r²SCAN, HISS and r²SCAN", "Marcus's_barrier_eV": {"HSE06": 0.39, "DD-r²SCAN": 0.73, "HISS": 0.72, "r²SCAN": 0.16}, "emitted_light_eV": {"HSE06": 1.24, "DD-r²SCAN": 1.74, "HISS": 1.79, "r²SCAN": 0.75}, "its_width_at_0_K_eV": {"HSE06": 0.56, "DD-r²SCAN": 0.57, "HISS": 0.59, "r²SCAN": 0.53}, "absorbed_light_that_frees_the_carrier_eV": {"HSE06": 3.37, "DD-r²SCAN": 3.96, "HISS": 4.16, "r²SCAN": 2.56}, "doubts_on_the_cross_section": "With the coupling at Ti_Hf–Li_i(+1) instead, HSE06 gives 3.8e-18 cm². An attractive centre often captures much faster through its hydrogen-like states.", "direct_multiphonon_cross_section_at_300_K_cm²": {"HSE06": 4.3e-17, "DD-r²SCAN": 9.1e-20, "HISS": 1.1e-19, "r²SCAN": 1.8e-15}, "its_range_among_the_hybrids_in_decades": 2.7, "in_HSE06": {"coupling_eV_per_u½Å": 0.027, "coupling_taken_at": "Ti_Hf–Li_i(0)", "Sommerfeld_factor_at_300_K": 10.0, "coefficient_at_300_K_cm³_per_s": 4.1e-10, "cross_section_cm²": {"150 K": 1.9e-17, "450 K": 1.2e-16}, "its_activation_energy_near_300_K_eV": 0.06}}, "hole_capture": {"reaction": "Ti_Hf–Li_i(0) + h⁺ → Ti_Hf–Li_i(+1)", "centre": "neutral", "energy_released_eV": {"HSE06": 3.36, "DD-r²SCAN": 3.67, "HISS": 3.54, "r²SCAN": 2.92}, "Marcus's_barrier_eV": {"HSE06": 1.23, "DD-r²SCAN": 1.48, "HISS": 1.17, "r²SCAN": 1.13}, "emitted_light_eV": {"HSE06": 2.35, "DD-r²SCAN": 2.63, "HISS": 2.42, "r²SCAN": 2.03}, "its_width_at_0_K_eV": {"HSE06": 0.5, "DD-r²SCAN": 0.5, "HISS": 0.52, "r²SCAN": 0.51}, "absorbed_light_that_frees_the_carrier_eV": {"HSE06": 4.48, "DD-r²SCAN": 4.84, "HISS": 4.79, "r²SCAN": 3.83}, "doubts_on_the_cross_section": "In HSE06 the capture releases over three times its relaxation energy, where one vibration gives far too little, and other routes usually take over.", "direct_multiphonon_cross_section_at_300_K_cm²": {"HSE06": "under 1e-24", "DD-r²SCAN": "under 1e-24", "HISS": "under 1e-24", "r²SCAN": "under 1e-24"}, "in_HSE06": {"coupling_eV_per_u½Å": 0.0016, "coupling_taken_at": "Ti_Hf–Li_i(+1)", "Sommerfeld_factor_at_300_K": 1.0}}, "agreement_between_methods": {"the_level_lies": {"in the gap's upper half": "HSE06, DD-r²SCAN, HISS and r²SCAN"}, "the_lower_barrier_on_the_curves_is": {"the electron's": "HSE06, DD-r²SCAN, HISS and r²SCAN"}, "the_electron's_capture_is": {"inverted": "HSE06, DD-r²SCAN, HISS and r²SCAN"}, "the_hole's_capture_is": {"inverted": "HSE06, DD-r²SCAN, HISS and r²SCAN"}, "range_of_λ_among_the_hybrids_as_percent_of_its_mean": 11}, "atoms_in_HSE06": {"orbital_that_takes_the_carrier": "By Löwdin's projections at x = 0.5 and one k-point, which can make like atoms differ, it has 83% on Ti1 (mostly d), and 0% on the half of the atoms that is furthest from the defect.", "bonds_and_near_distances_that_change_most_Å_from_+1_to_0": ["O9–Ti1 2.611 → 2.407", "O4–Ti1 1.933 → 2.114", "O2–Ti1 1.861 → 2.019", "O5–Li1 2.189 → 2.051", "O4–Hf2 2.171 → 2.045", "O5–Ti1 1.937 → 2.051"], "columns": "atom | place at x = 0, in Å from the defect's middle | move to x = 1, in Å | moments at x = 0 and 1, in μB | Bader charges likewise", "nearest_atoms": ["Ti1 | 0.55 0.25 -1.03 | 0.12 -0.03 0.08 | 0.00 0.86 | 2.41 2.07", "Li1 | -0.55 -0.25 1.03 | -0.07 0.03 -0.11 | 0.00 0.01 | 0.87 0.87", "O1 | -1.55 -1.68 1.58 | -0.01 -0.01 0.01 | 0.00 0.00 | -1.41 -1.41", "O2 | -0.15 0.85 -2.65 | 0.00 0.03 -0.02 | 0.00 0.02 | -1.27 -1.34", "O3 | -1.00 0.80 2.53 | -0.01 -0.01 0.00 | 0.00 0.00 | -1.41 -1.41", "O4 | -0.50 1.54 -0.04 | -0.07 0.11 0.03 | 0.00 0.02 | -1.34 -1.39", "O6 | 1.16 -1.14 0.64 | 0.02 -0.09 0.04 | 0.00 0.01 | -1.43 -1.44", "O7 | 2.09 1.31 -1.71 | 0.09 0.04 -0.04 | 0.00 0.01 | -1.37 -1.40", "Hf2 | -2.27 2.77 -0.30 | 0.01 0.00 0.01 | 0.00 0.01 | 2.78 2.77"]}, "curves_in_HSE06": {"columns": "x | Q in u½Å | the cell's energy in eV above its own minimum, of Ti_Hf–Li_i(+1) | of Ti_Hf–Li_i(0). Brackets mark a point that the curve leaves out, as one charge's electrons are changing their state there or before it, and a dash one that wasn't obtained.", "points": ["-1.55 | -3.59 | 2.626 | –", "-1.18 | -2.73 | 1.425 | –", "-0.81 | -1.87 | 0.625 | (2.808)", "-0.42 | -0.97 | 0.159 | 1.730", "0.00 | 0.00 | 0.000 | 0.837", "0.25 | 0.58 | 0.050 | 0.463", "0.50 | 1.15 | 0.194 | 0.202", "0.75 | 1.73 | 0.422 | 0.050", "1.00 | 2.31 | 0.730 | 0.000", "1.42 | 3.27 | 1.408 | 0.135", "2.35 | 5.43 | 3.660 | 1.404", "2.84 | 6.55 | (5.251) | 2.612"]}, "host_crystal": {"primitive_cell_Å": ["5.1136 0.0000 -0.0068", "0.0000 5.1816 0.0000", "-0.8647 0.0000 5.2237"], "supercell_matrix": [[-1, 2, -1], [1, 2, 1], [2, -1, -1]], "nearest_image_Å": 12.4, "means_over_directions_in_r²SCAN": {"optical_permittivity": 4.55, "static_permittivity": 17.6, "mean_longitudinal_optical_phonon_meV": 83}, "masses_of_one_band_and_valley_in_HSE06": {"electron": {"density_of_states": 1.6, "harmonic_mean": 1.3}, "hole": {"density_of_states": 3.1, "harmonic_mean": 2.7}}}, "run_times": ["HSE06 relaxation and search for lower electronic states in our DFT code, 3 runs (145 atoms): 30 to 51 s each on one H100.", "HSE06 in our DFT code: both charges' relaxations, the points of both curves, and the searches for lower electronic states (145 atoms): 285 s on one H100.", "HSE06 relaxation of the perfect supercell, and band edges in the primitive cell, in our DFT code (144 atoms): 19 s on one H200.", "HSE06 electron–phonon couplings with the band edges in our DFT code (145 atoms): 192 s on one H100.", "DD-r²SCAN in our DFT code: both charges' relaxations, the points of both curves, and the searches for lower electronic states (145 atoms): 363 s on one H100.", "DD-r²SCAN relaxation of the perfect supercell, and band edges in the primitive cell, in our DFT code (144 atoms): 17 s on one H200.", "HISS in our DFT code: both charges' relaxations, the points of both curves, and the searches for lower electronic states (145 atoms): 337 s on one H100.", "HISS relaxation of the perfect supercell, and band edges in the primitive cell, in our DFT code (144 atoms): 49 s on one H200.", "r²SCAN in our DFT code: both charges' relaxations, the points of both curves, and the searches for lower electronic states (145 atoms): 1,427 s on 32 vCPUs (AMD EPYC 9755).", "r²SCAN relaxation of the perfect supercell, and band edges in the primitive cell, in our DFT code (144 atoms): 20 s on 32 vCPUs (AMD EPYC)."]}